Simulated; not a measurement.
{"formula": "WFe4Pt", "space_group": "F-43m", "property": "surface energy and work function", "of": {"face": "(1 0 0)", "terminations": ["2 Fe, with W at 0.85 Å beneath it as cut", "Pt, with 2 Fe at 0.84 Å beneath it as cut"]}, "method": {"name": "r²SCAN on a slab", "program": "dft", "known_error": "In our r²SCAN tests on four faces of Fe and Ni, work functions were 0.25 to 1.0 eV too low, and Fe's mean surface energy matched measurement; other magnets' are untested."}, "notes": ["The slab was started in the crystal's magnetic order, and no other was tried at the face.", "The surface stress is rough: in our test on one face of a metal, it went from 0.8 to 1.9 N/m with the mesh and the thickness.", "The moments are sizes, for each element's outermost atoms, however deep those lie. Each is within a sphere whose radius is about 0.4 of its atom's shortest bond, so a change in that bond at the face changes the value by that alone.", "The cut breaks 26.5 Fe–Pt (2.79 Å), 17.7 Fe–Fe (2.36 Å), 17.7 W–Fe (2.79 Å) and 8.8 W–Pt (2.91 Å) bonds per nm², for the two new faces together.", "The slab's two sides differ, so its energy and stress are their means, and any pair of numbers is in the order of the terminations.", "The slab is bare and stoichiometric. A learned potential (PET-OMat) chose its cut and starting positions, from which r²SCAN relaxed it, with its middle held. A reconstruction may have been missed, and no other thickness was tried.", "The values leave out spin–orbit coupling.", "The remaining notes are on the crystal's structure and ground state.", "r²SCAN puts the magnetic metals Cr, Fe and Co too low in energy beside many of their compounds, so one that has been made can seem unstable, most of all where that element is among its competing phases.", "The magnetic orders were compared without spin–orbit coupling, which is strong on W, and can change which is lowest.", "r²SCAN can give a metal moments that are too large, or that the real one lacks, and can choose the wrong order."], "structure": {"cell": {"a": 6.724}, "sites": [["W", "4a", 0, 0, 0], ["Fe", "16e", 0.6258, 0.6258, 0.6258], ["Pt", "4c", 0.25, 0.25, 0.25]], "relaxed_in": "r²SCAN", "starting_structure": "a calculated one from the Alexandria database", "slab": {"atoms": 24, "thickness_A": 13.4, "surface_cell": {"a": 4.75, "b": 4.75, "gamma": 90.0}}}, "values": {"mean_surface_energy_J_per_m2": 2.66, "work_function_eV": [4.26, 4.77], "mean_tensile_surface_stress_averaged_over_directions_N_per_m": 2.3, "outer_atoms_move_out_from_slab_middle_A": [{"Fe": 0.04}, {"Pt": -0.32}], "moment_within_spheres_of_topmost_atoms_μB": [{"Fe": 2.99, "W": 1.12}, {"Fe": 3.0, "W": 0.92}], "their_moment_within_spheres_in_the_crystal_μB": [{"Fe": 2.54, "W": 1.02}, {"Fe": 2.54, "W": 1.02}]}, "ground_state": {"method": "r²SCAN", "program": "dft", "energy_above_hull_meV_per_atom": 148, "magnetic_order": "ferrimagnetic"}, "notes_on_the_results": {"notes": ["Another cut of this face gives 2.51 J/m², as the mean of its two sides.", "Another cut of this face gives 2.65 J/m²."]}, "run_times": {"this_property": ["The learned potential PET-OMat, first guess at the structure, which DFT may not use (6 atoms): 10 s on 4 vCPUs (AMD EPYC).", "The learned potential PET-OMat, screening and relaxations of candidate slabs, 3 runs (at most 96 atoms): from 48 s (1 face) to 1.9 min (7 faces) on 16 vCPUs, summing to 3.7 min.", "r²SCAN relaxation in a fixed cell, 7 runs (spin-polarised, cell with vacuum): from 47 s (18 atoms, 64 k-points, 5 steps) to 6.8 min (48 atoms, 32 k-points, 6 steps) on 16 vCPUs, summing to 21 min.", "r²SCAN single point, 11 runs (spin-polarised): from 20 s (18 atoms, 144 k-points, cell with vacuum) to 11 min (60 atoms, 54 k-points, cell with vacuum) on 16 vCPUs, summing to 45 min.", "r²SCAN single point, 3 runs (6 atoms, spin-polarised): from 4.6 min (2,448 k-points) to 8.4 min (3,024 k-points) on 4 vCPUs (Intel Xeon), summing to 18 min.", "Together these used 20 vCPU-hours.", "These runs were for 7 cuts of its faces together."]}}